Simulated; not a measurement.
{"formula": "Y3RhPt2InGe2", "space_group": "Amm2", "property": "electric field gradients and quadrupole couplings", "method": {"name": "r²SCAN", "program": "dft", "known_error": "These runs use's own PAW data, which differ from the ground state's."}, "notes": ["The gradients are for atoms at rest. Vzz is the tensor's principal value of largest size. A coupling is the size of eQVzz/h, for the isotope's tabulated quadrupole moment Q (Stone, IAEA, INDC(NDS)-0833, 2021). A site's number counts its element's sites in the structure's order.", "Spin–orbit coupling is left out, which can move the gradients at and beside Pt and In. In our tests it moved some heavy elements' by next to nothing, and Bi's in Bi₂Se₃ by over half.", "At Y1, Y2, Rh, In and Ge, a coarser mesh of k-points may change the gradient by up to a quarter, or by 0.04 × 10²¹ V/m² where it is small.", "We haven't compared a gradient at Pt with measurement, so the known error doesn't cover it."], "caution": "Some of these results are doubtful; see the notes after them.", "structure": {"cell": {"a": 3.749, "b": 12.821, "c": 7.468}, "sites": [["Y", "2a", 0, 0, 0], ["Y", "4d", 0, 0.2069, 0.3966], ["Rh", "2a", 0, 0, 0.623], ["Pt", "4e", 0.5, 0.1686, 0.0976], ["In", "2b", 0.5, 0, 0.3469], ["Ge", "4e", 0.5, 0.1275, 0.7233]], "relaxed_in": "r²SCAN", "starting_structure": "a calculated one from the Open Quantum Materials Database"}, "values": {"sites": {"Y1": {"Vzz_1e21_V_per_m2": 1.29, "asymmetry": 0.25}, "Y2": {"Vzz_1e21_V_per_m2": 4.14, "asymmetry": 0.06}, "Rh": {"Vzz_1e21_V_per_m2": 7.82, "asymmetry": 0.12}, "Pt": {"Vzz_1e21_V_per_m2": 43.9, "asymmetry": 0.15, "Vzz_axis": "along a"}, "In": {"Vzz_1e21_V_per_m2": -4.95, "asymmetry": 0.55, "isotope": "115In", "quadrupole_coupling_size_MHz": 92.4, "highest_NQR_line_MHz": 15.0}, "Ge": {"Vzz_1e21_V_per_m2": 2.26, "asymmetry": 0.95, "isotope": "73Ge", "quadrupole_coupling_size_MHz": 10.7, "highest_NQR_line_MHz": 1.65}}}, "ground_state": {"method": "r²SCAN", "program": "dft", "energy_above_hull_meV_per_atom": 51, "magnetic_order": "none"}, "notes_on_the_results": {"notes": ["By Löwdin's projections in the DFT code, Pt's d orbitals hold 9.01 electrons, and dxy + dx²−y² − (dxz + dyz)/2 − dz² is −0.01, with z along the axis of Vzz. These counts move charge from anions to cations, so they compare only between sites with like neighbours, and to about 0.03 electron. A positive imbalance makes Vzz more positive, but uneven p orbitals, which aren't counted, often outweigh it.", "The gradient at Pt is what is left of large parts that cancel.", "Where the asymmetry is near 1, Vzz's sign and axis say little."]}, "run_times": {"this_property": ["r²SCAN single point with electric field gradients (9 atoms, 2,304 k-points): 5.1 min on 4 vCPUs (Intel Xeon).", "r²SCAN single point with electric field gradients on a coarser k-mesh as a check (9 atoms, 1,092 k-points): 70 s on 4 vCPUs (Intel Xeon).", "r²SCAN single point (9 atoms, 480 k-points): 37 s on 4 vCPUs (AMD EPYC).", "Together these used 28 vCPU-minutes."]}}